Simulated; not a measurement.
{"material": "amorphous SiO₂/largely crystalline HfO₂ with an oxide layer of 75% Sc and 25% C", "family": "dipole layers between amorphous silica and largely crystalline hafnia", "design": {"dopant": "Sc", "codopant": "C", "share": 25}, "added_cations_1e14_per_cm2": {"C": 1.81, "Sc": 5.44}, "method": "Learned potentials made this structure. NEP89 quenched the two films, and PET-MAD relaxed them, and then, with every mass set to 25 u, melted the middle of the stack at 5000 K, held it at 3200 K for 4.5 ps, cooled it to 1400 K in 9 ps and then to 100 K, and relaxed it. r²SCAN at 500 eV (PAW, Γ point, dipole correction) then relaxed it for up to 12 steps, towards 0.12 eV/Å. Atoms tagged 0 stayed where the potentials put them, and those tagged 2 moved as one body. The undoped stacks' and crystalline oxides' values were calculated beforehand in the DFT code, with the same PAW files. A threshold shift is the vacuum step of a blank, which is the same stack with a layer of HfO₂, less this stack's. In trials with C alone, no chain of bonds joined the silica to the hafnia in 12 of 16 cells. The shift of such a cell is that of two separate faces with the oxide between them, and not of a bonded gate stack. About half of the carbon was free CO₂.", "check_against_measurements": "This method missed its check: for six elements, differences between mean shifts were 0.32 V off, where 0.25 was allowed and predicting no change gives 0.44. That supports a large change's direction, and not its size. The other quantities are unchecked. No measured shift was compared for C. Measured with Sc alone, in other stacks: −0.05 V for a whole film of its oxide, with fixed charge taken out (Adachi et al., ECS Transactions 11(4), 157, 2007).", "limits": "There is no silicon channel, gate metal or fixed charge, and the layer was put at the interface by hand. The potentials have no explicit long-range electrostatics. PET-MAD's energies favour large dipoles more than r²SCAN's do, so it probably exaggerates differences between layers. The slab's free faces can set its gap. The melt's height is fixed by an assumed volume for each oxide, which the added thickness mostly repeats.", "note": "This is one small glass. Its step scatters from glass to glass by 0.6 to 1.2 V, depending on the layer, so only the mean of many is a prediction. A state's shares are as the DFT code divides it among the atoms, and another division would give other shares.", "zero_of_the_shifts": "The blank only adds HfO₂ to HfO₂, which should shift nothing, yet its vacuum step lies 0.26 ± 0.05 V from that of the stack with no layer, for an unknown cause. So the zero of these shifts is unsure by about that much, and those from the blank were mostly more negative than the measured ones. This layer's mean shift is negative from the blank and positive from the stack with no layer, so the calculation doesn't show which way it moves a threshold.", "threshold_shift_of_all_cells_V": {"mean": -0.112, "standard_error": 0.085, "cells": 128, "mean_from_the_stack_with_no_layer": 0.152}, "r2SCAN": {"vacuum_step_hafnia_less_silica_eV": -0.731, "slab_gap_eV": 3.985, "highest_filled_state_shares": {"O": 0.96, "Si": 0.0, "Hf": 0.04, "C": 0.0, "Sc": 0.0}, "lowest_empty_state_shares": {"O": 0.31, "Si": 0.01, "Hf": 0.22, "C": 0.0, "Sc": 0.46}, "threshold_shift_V": -0.634, "largest_force_left_eV_per_angstrom": 0.421, "dopants": {"C": {"effective_coordination_number": 2.48, "oxygen_bond_angstrom": 1.22, "share_of_its_oxygens_on_Si": 0.0, "share_of_its_oxygens_on_Hf": 0.2}, "Sc": {"effective_coordination_number": 4.44, "oxygen_bond_angstrom": 2.048, "share_of_its_oxygens_on_Si": 0.33, "share_of_its_oxygens_on_Hf": 0.54}}, "Si_O_Si_bridges": 41, "oxygens_on_one_Si": 14, "O_O_bonds": 0}, "structure_from_the_learned_potentials": {"cell_angstrom": [10.5, 10.5, 29.0], "elements": "O O O O O Si Si O Si Si Si Si O O O O O O Si O O O Si O Si Si O Si Si O O O O O O Si O O O O Si O O O O Si Si Si O O O Si Si Si O O O O O O O Si O O O Si O O Si Si O O Hf O O O Hf Hf O O O O Hf O O Hf O O Hf O Hf O O O Hf O O O O O Hf Hf O O O O O O O Hf O O O O O O O Hf Hf Hf Hf O O O O O Hf O O Hf Hf O O Hf Hf O O Hf Hf O Hf Hf O O O C O O O Sc O O O Sc Sc O Sc O O O O O Sc C Sc", "tags": "000111011101001011000011101100111010001100010100101011000010011110001111122112112121112111222211122221122222211211121122211122222212112112111221111111111111111111111", "positions_angstrom": [[0.65, 7.372, 8.554], [7.923, 1.244, 8.782], [8.606, 9.774, 5.769], [1.366, 3.835, 10.124], [3.42, 3.702, 16.208], [7.659, 6.994, 9.943], [7.054, 9.508, 6.212], [5.834, 4.776, 11.99], [8.197, 2.819, 9.15], [7.358, 4.32, 11.469], [3.577, 5.791, 7.144], [4.293, 2.946, 15.043], [9.646, 9.429, 8.077], [1.666, 3.479, 5.217], [9.006, 7.908, 10.089], [0.365, 2.667, 7.315], [0.204, 3.397, 12.528], [4.066, 3.894, 13.707], [6.63, 6.561, 6.947], [2.725, 1.775, 6.839], [2.504, 6.864, 6.545], [7.392, 6.573, 8.392], [2.63, 0.268, 14.86], [0.682, 1.353, 11.12], [4.671, 9.967, 17.026], [6.426, 0.661, 8.52], [5.454, 0.703, 9.803], [0.317, 2.94, 11.004], [10.016, 9.482, 6.509], [9.395, 3.806, 5.445], [9.511, 3.015, 10.045], [8.007, 5.681, 10.876], [4.259, 7.422, 14.987], [0.58, 0.2, 6.326], [4.631, 2.307, 11.716], [1.262, 1.297, 7.329], [8.175, 3.65, 7.758], [7.003, 2.709, 5.518], [7.038, 3.35, 10.186], [6.325, 7.67, 10.505], [0.353, 3.848, 6.169], [1.536, 0.612, 8.757], [5.041, 6.431, 7.236], [2.392, 9.757, 13.649], [3.737, 4.37, 6.399], [6.811, 5.604, 19.43], [5.783, 1.675, 5.828], [3.136, 2.977, 5.834], [8.008, 3.698, 12.774], [4.432, 2.27, 5.1], [3.069, 0.41, 10.726], [7.929, 3.869, 6.171], [2.865, 4.228, 9.717], [1.506, 0.249, 10.307], [6.676, 9.743, 7.785], [6.801, 7.912, 6.042], [5.627, 1.62, 7.462], [6.175, 0.134, 5.386], [3.574, 4.729, 11.123], [0.434, 5.36, 6.786], [0.163, 8.031, 6.092], [10.263, 8.519, 9.284], [0.716, 9.32, 10.365], [6.159, 10.463, 16.593], [2.726, 3.985, 19.342], [0.928, 6.899, 6.998], [2.892, 5.455, 8.576], [7.207, 5.324, 6.06], [4.179, 1.54, 10.343], [4.487, 3.841, 12.159], [3.636, 2.795, 9.397], [5.837, 2.848, 15.515], [10.271, 0.938, 16.737], [1.497, 0.25, 21.887], [10.241, 8.355, 23.897], [6.549, 6.982, 20.27], [9.222, 5.13, 17.13], [3.244, 1.667, 22.37], [10.213, 9.529, 19.8], [9.938, 1.794, 20.215], [6.746, 0.297, 23.842], [8.215, 3.414, 17.861], [10.242, 6.915, 22.373], [3.335, 7.365, 12.037], [5.682, 5.629, 18.278], [7.042, 1.997, 16.919], [4.993, 8.03, 22.083], [3.28, 6.811, 20.224], [1.722, 10.039, 19.781], [10.119, 4.603, 15.384], [4.994, 9.503, 23.472], [8.505, 5.501, 21.887], [3.244, 0.298, 23.843], [8.49, 8.027, 22.085], [2.838, 7.603, 16.81], [3.566, 9.439, 20.191], [6.752, 4.223, 20.258], [6.74, 8.356, 23.9], [4.993, 2.781, 22.08], [6.745, 5.546, 23.842], [4.994, 4.253, 23.47], [1.229, 2.62, 19.277], [8.147, 8.631, 18.643], [10.246, 5.546, 23.847], [3.244, 5.548, 23.845], [3.244, 8.357, 23.897], [8.505, 0.25, 21.887], [1.496, 5.5, 21.888], [10.246, 0.295, 23.845], [10.048, 7.904, 18.45], [8.4, 0.766, 17.963], [8.494, 2.778, 22.085], [0.076, 4.209, 19.89], [1.131, 0.78, 18.333], [8.825, 1.909, 15.573], [1.493, 8.028, 22.086], [0.663, 3.136, 17.39], [1.613, 5.732, 19.658], [3.242, 6.918, 22.372], [6.741, 6.917, 22.373], [1.494, 9.503, 23.472], [8.398, 5.605, 19.017], [3.999, 0.443, 18.07], [4.629, 8.42, 17.681], [4.998, 0.254, 21.887], [10.246, 3.106, 23.894], [8.494, 9.502, 23.472], [6.742, 3.107, 23.896], [1.496, 2.778, 22.083], [1.496, 4.252, 23.472], [8.267, 10.376, 19.76], [3.246, 3.106, 23.896], [2.946, 5.854, 17.662], [4.98, 0.937, 19.736], [6.743, 1.668, 22.371], [0.057, 6.945, 20.177], [9.826, 9.471, 16.686], [8.497, 4.252, 23.471], [4.879, 8.062, 19.709], [7.0, 1.56, 20.276], [8.608, 3.537, 19.966], [10.245, 1.665, 22.37], [4.995, 5.503, 21.886], [2.948, 1.473, 20.229], [1.619, 8.441, 18.224], [9.884, 8.684, 13.233], [5.927, 7.363, 13.519], [9.065, 9.469, 13.426], [1.825, 6.744, 15.35], [4.341, 4.168, 18.083], [3.416, 9.732, 15.956], [3.704, 1.474, 14.68], [6.359, 7.922, 15.597], [7.858, 8.867, 16.696], [1.582, 4.763, 16.309], [5.51, 2.463, 18.271], [5.113, 6.827, 11.758], [0.202, 7.875, 13.053], [6.144, 9.753, 19.65], [1.239, 0.859, 15.406], [0.448, 5.905, 17.802], [8.782, 7.007, 16.767], [9.437, 3.27, 14.023], [5.537, 7.576, 14.711], [2.477, 7.805, 13.622]]}, "structure_after_r2SCAN": {"cell_angstrom": [10.5, 10.5, 29.0], "elements": "O O O O O Si Si O Si Si Si Si O O O O O O Si O O O Si O Si Si O Si Si O O O O O O Si O O O O Si O O O O Si Si Si O O O Si Si Si O O O O O O O Si O O O Si O O Si Si O O Hf O O O Hf Hf O O O O Hf O O Hf O O Hf O Hf O O O Hf O O O O O Hf Hf O O O O O O O Hf O O O O O O O Hf Hf Hf Hf O O O O O Hf O O Hf Hf O O Hf Hf O O Hf Hf O Hf Hf O O O C O O O Sc O O O Sc Sc O Sc O O O O O Sc C Sc", "tags": "000111011101001011000011101100111010001100010100101011000010011110001111122112112121112111222211122221122222211211121122211122222212112112111221111111111111111111111", "positions_angstrom": [[0.65, 7.372, 8.554], [7.923, 1.244, 8.782], [8.606, 9.774, 5.769], [1.366, 3.836, 10.097], [3.138, 4.199, 16.025], [7.631, 7.021, 9.941], [7.054, 9.508, 6.212], [5.809, 4.877, 11.911], [8.18, 2.826, 9.147], [7.311, 4.385, 11.401], [3.577, 5.791, 7.144], [3.959, 3.346, 14.903], [9.646, 9.429, 8.077], [1.666, 3.479, 5.217], [8.97, 7.954, 10.082], [0.365, 2.667, 7.315], [0.206, 3.495, 12.48], [3.84, 4.24, 13.527], [6.63, 6.561, 6.947], [2.725, 1.775, 6.839], [2.504, 6.864, 6.545], [7.392, 6.573, 8.392], [2.21, 0.704, 14.624], [0.654, 1.386, 11.101], [4.322, 10.464, 16.753], [6.426, 0.661, 8.52], [5.458, 0.741, 9.814], [0.3, 2.971, 10.984], [10.016, 9.482, 6.509], [9.395, 3.806, 5.445], [9.494, 3.037, 10.028], [8.038, 5.705, 10.827], [3.826, 7.842, 14.706], [0.58, 0.2, 6.326], [4.594, 2.421, 11.708], [1.262, 1.297, 7.329], [8.175, 3.65, 7.758], [7.003, 2.709, 5.518], [7.0, 3.389, 10.133], [6.267, 7.645, 10.487], [0.353, 3.848, 6.169], [1.536, 0.612, 8.757], [5.041, 6.431, 7.236], [2.0, 10.166, 13.421], [3.737, 4.37, 6.399], [6.484, 6.236, 19.144], [5.783, 1.675, 5.828], [3.136, 2.977, 5.834], [7.954, 3.726, 12.683], [4.432, 2.27, 5.1], [3.064, 0.471, 10.727], [7.929, 3.869, 6.171], [2.849, 4.238, 9.68], [1.496, 0.276, 10.317], [6.676, 9.743, 7.785], [6.801, 7.912, 6.042], [5.627, 1.62, 7.462], [6.175, 0.134, 5.386], [3.587, 4.872, 11.006], [0.434, 5.36, 6.786], [0.163, 8.031, 6.092], [10.258, 8.525, 9.291], [0.714, 9.338, 10.361], [5.838, 10.937, 16.369], [2.383, 4.583, 19.177], [0.928, 6.899, 6.998], [2.892, 5.455, 8.576], [7.207, 5.324, 6.06], [4.182, 1.59, 10.351], [4.455, 3.977, 12.081], [3.647, 2.825, 9.378], [5.516, 3.196, 15.285], [9.906, 1.309, 16.607], [1.105, 0.848, 21.622], [9.849, 8.954, 23.632], [6.208, 7.584, 20.022], [8.844, 5.66, 16.784], [2.852, 2.265, 22.105], [9.727, 10.026, 19.542], [9.593, 2.409, 19.977], [6.354, 0.895, 23.576], [7.874, 3.988, 17.599], [9.85, 7.513, 22.108], [3.11, 7.653, 11.83], [5.286, 6.284, 18.058], [6.705, 2.494, 16.752], [4.601, 8.628, 21.818], [2.876, 7.41, 19.973], [1.268, 10.482, 19.589], [9.863, 5.023, 15.144], [4.602, 10.101, 23.207], [8.112, 6.1, 21.622], [2.851, 0.896, 23.578], [8.098, 8.626, 21.82], [2.404, 8.143, 16.576], [3.176, 10.025, 19.865], [6.437, 4.842, 19.945], [6.348, 8.954, 23.634], [4.601, 3.379, 21.815], [6.353, 6.144, 23.577], [4.602, 4.851, 23.205], [0.916, 3.168, 19.085], [7.673, 9.146, 18.282], [9.854, 6.145, 23.582], [2.852, 6.146, 23.58], [2.852, 8.956, 23.632], [8.113, 0.848, 21.622], [1.104, 6.098, 21.623], [9.854, 0.894, 23.58], [9.55, 8.377, 18.219], [8.076, 1.307, 17.802], [8.102, 3.377, 21.82], [-0.272, 4.796, 19.613], [0.773, 1.274, 18.174], [8.521, 2.307, 15.443], [1.101, 8.626, 21.821], [0.462, 3.676, 17.196], [1.225, 6.317, 19.382], [2.85, 7.516, 22.107], [6.349, 7.515, 22.108], [1.102, 10.101, 23.207], [8.06, 6.277, 18.678], [3.686, 1.012, 17.745], [4.239, 8.934, 17.425], [4.606, 0.852, 21.622], [9.853, 3.704, 23.629], [8.102, 10.1, 23.207], [6.35, 3.705, 23.631], [1.104, 3.376, 21.818], [1.104, 4.85, 23.207], [7.789, 10.855, 19.527], [2.854, 3.704, 23.631], [2.551, 6.382, 17.422], [4.568, 1.484, 19.465], [6.351, 2.267, 22.106], [-0.336, 7.504, 19.948], [9.448, 9.897, 16.47], [8.105, 4.85, 23.206], [4.488, 8.591, 19.447], [6.593, 2.097, 20.013], [8.291, 4.127, 19.712], [9.853, 2.263, 22.105], [4.603, 6.101, 21.621], [2.605, 2.068, 19.977], [1.182, 8.912, 18.024], [9.385, 8.652, 13.242], [5.557, 7.331, 13.4], [8.47, 9.295, 13.542], [1.423, 7.27, 15.12], [3.982, 4.754, 17.918], [3.023, 10.199, 15.72], [3.274, 1.927, 14.503], [5.878, 8.514, 15.224], [7.449, 9.304, 16.311], [1.258, 5.243, 16.107], [5.162, 3.049, 18.037], [4.82, 6.9, 11.577], [-0.2, 7.997, 12.93], [5.736, 10.283, 19.418], [0.807, 1.295, 15.164], [0.022, 6.458, 17.518], [8.311, 7.474, 16.34], [9.384, 3.47, 13.946], [5.11, 7.902, 14.443], [2.147, 8.19, 13.354]]}, "run_times": ["melt and quench of 2 cells with the learned potential PET-MAD, 64 runs (165 atoms): 2,082 to 5,912 s each on 4 vCPUs (AMD EPYC, Intel Xeon).", "r²SCAN relaxation, 128 runs (165 atoms): 123 to 1,053 s each on 16 vCPUs (AMD EPYC, Intel Xeon).", "HSE06 single point, 4 runs (165 atoms): 531 to 640 s each on 16 vCPUs (AMD EPYC, Intel Xeon)."]}